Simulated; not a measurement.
{"formula": "C13H14ClN", "space_group": "P2_1", "property": "refractive index and optical absorption", "method": {"name": "r²SCAN+rVV10 by independent particles, moved to HSE06's gap, without excitons, local fields, phonons or spin–orbit coupling", "program": "dft", "known_error": "In our tests on three crystals of molecules or rare-gas atoms the refractive index was 6 to 9% too high, partly because their relaxed cells are denser than the measured ones."}, "notes": ["Local fields, which are strong in a molecule or a molecular ion, would lower the index most along its bonds, and can halve the birefringence.", "The onsets rest on HSE06's gap, which is too narrow in such crystals, and leave out excitons, which lower a real edge and so take back much of that error, or reverse it. In our two tests, that gap lay 0.3 and 0.4 eV above the measured edge of absorption.", "The remaining notes are on the crystal's structure and ground state.", "In a crystal of molecules, the gap in r²SCAN+rVV10 was typically 35 to 45% narrower than by G₀W₀ in our tests."], "values": {"refractive_index_at_long_wavelengths": 1.79, "electronic_permittivity": 3.22, "refractive_index_at_589_nm": 1.86, "refractive_index_at_589_nm_by_polarisation": {"at 13° from a": 1.77, "along b": 1.85, "at 19° from c": 1.95}, "birefringence_at_long_wavelengths": 0.148, "birefringence_at_589_nm": 0.178, "abbe_number": 16, "onset_of_direct_absorption_at_1_per_μm_eV": 3.6, "onset_above_band_gap_eV": 0.0, "onset_of_direct_absorption_at_10_per_μm_eV": 3.84, "direct_absorption_at_589_nm_per_μm": 0, "efficiency_of_an_ideal_solar_cell_0.5_μm_thick_by_direct_absorption_percent": 0.9}, "structure": {"cell": {"a": 10.215, "b": 5.318, "c": 10.526, "beta": 96.25}, "sites": [["C", "2a", 0.0167, 0, 0.3695], ["C", "2a", 0.1128, 0.892, 0.9288], ["C", "2a", 0.118, 0.1536, 0.3625], ["C", "2a", 0.1531, 0.9531, 0.0538], ["C", "2a", 0.1569, 0.0317, 0.8284], ["C", "2a", 0.2392, 0.2335, 0.8544], ["C", "2a", 0.2405, 0.1563, 0.0846], ["C", "2a", 0.2481, 0.0707, 0.3225], ["C", "2a", 0.2834, 0.3003, 0.9819], ["C", "2a", 0.2893, 0.2229, 0.2123], ["C", "2a", 0.3706, 0.5047, 0.0085], ["C", "2a", 0.3735, 0.4249, 0.2337], ["C", "2a", 0.4145, 0.5661, 0.1322], ["H", "2a", 0.0237, 0.8021, 0.3461], ["H", "2a", 0.048, 0.7326, 0.9079], ["H", "2a", 0.0773, 0.5653, 0.6042], ["H", "2a", 0.1113, 0.3526, 0.3851], ["H", "2a", 0.1174, 0.8406, 0.1286], ["H", "2a", 0.127, -0.0228, 0.7302], ["H", "2a", 0.2431, 0.8714, 0.297], ["H", "2a", 0.2728, 0.3444, 0.7778], ["H", "2a", 0.3384, 0.9385, 0.4972], ["H", "2a", 0.3413, 0.2565, 0.4861], ["H", "2a", 0.4009, 0.6136, 0.9294], ["H", "2a", 0.4109, 0.4778, 0.3304], ["H", "2a", 0.4452, 0.0809, 0.411], ["H", "2a", 0.481, 0.7231, 0.1529], ["N", "2a", 0.3495, 0.0891, 0.436], ["Cl", "2a", 0.3446, 0.5918, 0.5877]], "relaxed_in": "r²SCAN+rVV10", "starting_structure": "a measured one from the Crystallography Open Database"}, "ground_state": {"method": "r²SCAN+rVV10", "program": "dft", "energy_above_hull_meV_per_atom": 162, "magnetic_order": "none"}, "notes_on_the_results": {"notes": ["Every transition is moved up by 0.66 eV, which makes the least direct gap 3.59 eV, as in HSE06. That is also its band gap.", "The transition across r²SCAN+rVV10's least direct gap, at Γ, is weak: its Kane energy 2|p|²/m is 0.26 eV, as a mean over polarisations. The first transition at that point whose mean Kane energy is 1 eV or more lies 1.26 eV higher.", "Some polarisation reaches 1 per μm at 3.59 eV, and at 4.17 eV all of them do, a spread of 0.58 eV. The first polarisation lies along b and the last at 26° from a, 90° apart.", "Up to 11 eV, the mean ε₂, smoothed by 0.1 eV, has peaks of 1.8 at 4.2 eV, 7.8 at 4.9 eV and 1.8 at 7.8 eV."]}, "run_times": {"this_property": ["HSE06 single point with band energies (58 atoms, 18 k-points, bands at 6 k-points): 26 s on 32 vCPUs (AMD EPYC).", "r²SCAN+rVV10 single point with independent-particle optics (58 atoms, 36 k-points, 18-point k-mesh for the optics, 217 bands, k·p interpolation between the k-points): 39 s on 16 vCPUs (AMD EPYC).", "r²SCAN+rVV10 single point with independent-particle optics (58 atoms, 36 k-points, 1 k-point for the optics, 81 empty bands): 45 s on 16 vCPUs (Intel Xeon).", "Together these used 36 vCPU-minutes."]}}